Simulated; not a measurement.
{"formula": "Sc2MgAl", "space_group": "P4/mmm", "property": "electric field gradients and quadrupole couplings", "method": {"name": "r²SCAN", "program": "dft", "known_error": "In our tests on 74 crystals, none a known magnet or with a U, 83 quadrupole couplings lay typically 10% from the measured ones, but small ones can be far off, and in four salts with nearly degenerate d orbitals Fe's Mössbauer splittings were mostly 1.6 to 3 times too large."}, "notes": ["The gradients are for atoms at rest. Vzz is the tensor's principal value of largest size. A coupling is the size of eQVzz/h, for the isotope's tabulated quadrupole moment Q (Stone, IAEA, INDC(NDS)-0833, 2021).", "The gradients are those of the magnetic state, whose order, uneven filling of the orbitals or slight distortion can give a site a gradient or an asymmetry that the structure's symmetry forbids. Where it makes a site's atoms differ, the largest is given. An NQR line leaves out the hyperfine field of that order, which would split it."], "caution": "Some of these results are doubtful; see the notes after them.", "structure": {"cell": {"a": 3.156, "c": 8.563}, "sites": [["Sc", "2g", 0, 0, 0.2737], ["Mg", "1c", 0.5, 0.5, 0], ["Al", "1d", 0.5, 0.5, 0.5]], "relaxed_in": "r²SCAN", "starting_structure": "a calculated one from the Open Quantum Materials Database"}, "values": {"sites": {"Sc": {"Vzz_1e21_V_per_m2": 0.41, "asymmetry": 0.0, "isotope": "45Sc", "quadrupole_coupling_size_MHz": 2.19, "highest_NQR_line_MHz": 0.469}, "Mg": {"Vzz_1e21_V_per_m2": -0.72, "asymmetry": 0.0, "isotope": "25Mg", "quadrupole_coupling_size_MHz": 3.45, "highest_NQR_line_MHz": 1.04}, "Al": {"Vzz_1e21_V_per_m2": -2.1, "asymmetry": 0.0, "Vzz_axis": "along c", "isotope": "27Al", "quadrupole_coupling_size_MHz": 7.46, "highest_NQR_line_MHz": 2.24}}}, "ground_state": {"method": "r²SCAN", "program": "dft", "energy_above_hull_meV_per_atom": 37, "magnetic_order": "antiferromagnetic", "kind_of_order_is_decided_in_this_method": false}, "notes_on_the_results": {"notes": ["By Löwdin's projections, Al's p orbital along the axis of Vzz holds 1.06 electrons, and the two across it 0.79 each on average. These counts move charge from anions to cations, so they compare only between sites with like neighbours, and to about 0.03 electron. In our tests such counts followed large changes of a gradient, but not always those of about 10%.", "At Sc and Mg, a coarser mesh of k-points may change the gradient by up to a quarter, or by 0.04 × 10²¹ V/m² where it is small.", "The remaining notes are on the crystal's structure and ground state.", "Started from a learned potential's guess instead, DFT relaxes the crystal into another form, with space group P4/mmm and 21.08 Å³ per atom, which is 10 meV per atom lower.", "The crystal lies 37 meV per atom above another structure of this formula, one from the Materials Project in space group Fm-3m.", "Only some starts reach its moments, and DFT often gives such a metal moments that the real one lacks, so this one's may not be real."]}, "run_times": {"this_property": ["r²SCAN single point with electric field gradients, 2 runs (8 atoms, spin-polarised): 17 s (2,352 k-points) and 38 s (1,176 k-points) on 16 vCPUs.", "r²SCAN single point (8 atoms, 1,350 k-points, spin-polarised): 99 s on 16 vCPUs (Intel Xeon).", "Together these used 41 vCPU-minutes."]}}